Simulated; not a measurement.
{"formula": "ZnAs2", "space_group": "P4_32_12", "property": "self-trapping of a carrier as a small polaron", "of": {"carrier": "electron"}, "method": {"name": "r²SCAN supercell at one k-point, searched from several distortions in PBEsol, with the carrier's self-interaction avoided by taking its energy from an orbital of the distorted, neutral cell and its forces from a run with a twentieth of it", "program": "VASP 6.6.1, with our DFT code for the permittivities", "known_error": "In 34 cases in oxides and halides, of which only three were free holes, it agreed with measurement on whether a carrier traps itself."}, "notes": ["A starting distortion around a single atom was calculated for Zn, and for no other element.", "The remaining notes are on the crystal's structure and ground state.", "The gap in r²SCAN is typically 20 to 30% too narrow, by our tests."], "caution": "Some of these results are doubtful; see the notes after them.", "structure": {"cell": {"a": 5.378, "c": 19.338}, "sites": [["Zn", "8b", 0.14, 0.3498, 0.1983], ["As", "8b", 0.004, 0.9796, 0.8736], ["As", "8b", 0.1728, 0.6886, 0.4455]], "relaxed_in": "r²SCAN", "starting_structure": "a guess, made by putting other elements into another crystal's structure, and relaxing or resizing it with learned potentials"}, "values": {"trapping_energy_eV": 0.0}, "ground_state": {"method": "r²SCAN", "program": "our DFT code", "energy_above_hull_meV_per_atom": 0, "magnetic_order": "none"}, "notes_on_the_results": {"notes": ["The supercell has 96 atoms, and its images lie 10.8 Å apart. In that cell, at one mean-value k-point, away from Γ, VASP relaxed three starting distortions with PBEsol, in which none bound the electron, and then the likeliest of them with r²SCAN. In r²SCAN, at that k-point, the undistorted cell's lowest empty orbital is 79% on As and 21% on Zn, counting only what lies within spheres about the atoms, which would miss much of it if it is s-like.", "No self-trapped electron was found. From the likeliest starting structure it spread too far to count as localised in both functionals, even when the forces that it exerts on the atoms were artificially increased. So the trapping energy is given as 0. A large polaron, wider than the cell, isn't ruled out.", "Another form of this crystal is 4 meV per atom lower, so this one may be unstable to a distortion that this supercell can't hold."]}, "run_times": {"this_property": ["Our DFT code, r²SCAN single point (24 atoms, 18 k-points): 18 s on 4 vCPUs (AMD EPYC).", "Our DFT code, r²SCAN DFPT Γ-point phonons, permittivity and Born charges with their ground state (24 atoms, 50 k-points, 144-point k-mesh for the density and further k-points of its own for the field's response): 5.0 min on 16 vCPUs (AMD EPYC).", "pydefect, finite-size charge corrections: 4 s on 4 vCPUs (AMD EPYC)."]}}